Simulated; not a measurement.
{"material": "amorphous Hf₆₂Ta₂₂Si₁₆ oxide", "nominal_atomic_percent": {"Hf": 19.94, "O": 67.85, "Si": 5.14, "Ta": 7.07}, "how_its_cells_were_made": "The learned potential PET-MAD-S 1.6 cooled 6 melts of about 100 atoms (starting temperature 4100 to 4500 K) at 90 to 99 K/ps, with its pressure corrected to DFT's, to 45% of their starting temperature, and then to 300 K in a few ps. VASP, in r²SCAN+rVV10 without spin, then relaxed each glass's atoms and volume at 0 K. Springs kept the hot anions from pairing. So fast a quench leaves more disorder than a real glass has, and the composition may really crystallise or unmix.", "cell": "Number 4 of 6. One cell's values scatter about the glass's.", "atoms_in_the_cell": {"Hf": 20, "O": 67, "Si": 6, "Ta": 6}, "structure": {"method": "A learned potential's quench, last relaxed in r²SCAN+rVV10 by our DFT code.", "cubic_cell_side_angstrom": 10.562, "positions_angstrom": {"Hf": [[5.5, 9.42, 5.77], [9.9, 8.04, 1.4], [10.08, 10.14, 4.76], [9.64, 1.71, 7.58], [3.33, 3.77, 4.24], [7.68, 9.97, 2.66], [6.27, 6.88, 0.31], [9.38, 2.75, 4.29], [2.54, 7.15, 0.8], [2.13, 1.23, 5.81], [6.98, 3.02, 9.28], [6.92, 9.75, 8.79], [0.44, 6.35, 4.34], [9.01, 5.01, 7.17], [4.8, 9.88, 1.12], [7.85, 7.42, 5.22], [0.82, 4.32, 1.86], [6.47, 2.57, 1.97], [4.22, 4.31, 1.17], [8.05, 5.37, 2.6]], "O": [[7.91, 1.22, 8.57], [9.81, 8.27, 5.57], [9.86, 10.37, 6.89], [1.02, 8.52, 0.34], [3.86, 1.15, 1.35], [4.4, 7.94, 0.77], [5.55, 2.99, 0.2], [5.13, 3.45, 5.76], [8.27, 6.96, 1.11], [9.07, 10.43, 1.08], [7.55, 5.36, 5.5], [3.48, 9.88, 5.41], [8.69, 0.83, 3.9], [8.46, 6.95, 7.2], [6.51, 6.67, 3.46], [8.87, 3.09, 6.24], [2.24, 3.2, 5.71], [6.6, 8.87, 1.36], [3.12, 9.68, 2.56], [3.21, 9.95, 10.07], [9.06, 3.54, 8.9], [7.46, 5.1, 9.94], [2.5, 3.1, 2.13], [4.3, 5.75, 7.53], [1.84, 7.82, 4.31], [10.52, 5.5, 6.04], [0.62, 6.64, 2.01], [5.57, 2.08, 8.13], [5.05, 9.86, 7.71], [2.68, 7.02, 9.4], [0.89, 2.53, 7.89], [4.42, 8.17, 4.03], [0.11, 1.53, 5.42], [8.77, 9.01, 9.31], [2.2, 0.08, 7.94], [4.49, 5.54, 4.75], [0.72, 3.09, 10.5], [9.05, 6.77, 3.69], [1.18, 0.47, 0.92], [6.02, 0.87, 5.66], [4.02, 6.08, 2.34], [6.34, 4.98, 1.58], [4.65, 5.51, 10.08], [7.73, 3.39, 3.29], [5.92, 7.31, 6.1], [8.15, 2.33, 0.59], [2.33, 5.16, 0.74], [9.89, 5.87, 9.0], [3.16, 1.62, 4.08], [9.49, 4.69, 0.96], [4.89, 3.35, 2.86], [2.99, 2.12, 9.52], [6.16, 0.64, 2.34], [1.43, 10.35, 4.16], [6.77, 4.37, 7.67], [6.37, 7.9, 9.28], [0.66, 8.6, 8.34], [2.43, 4.49, 8.78], [9.98, 4.52, 3.47], [7.53, 9.26, 6.93], [10.45, 0.72, 9.44], [7.08, 9.14, 4.37], [5.55, 0.23, 10.01], [0.0, 2.23, 2.38], [1.83, 5.0, 3.65], [9.64, 9.1, 3.03], [3.79, 1.5, 6.89]], "Si": [[3.48, 5.71, 8.92], [9.07, 4.91, 9.97], [5.29, 2.02, 6.5], [4.89, 6.66, 3.61], [2.85, 9.06, 4.12], [1.72, 3.1, 9.17]], "Ta": [[1.33, 9.95, 9.53], [9.47, 8.55, 7.64], [2.37, 1.1, 2.35], [4.02, 0.68, 8.73], [9.92, 1.48, 0.65], [5.74, 5.33, 6.37]]}}, "density": {"method": "The volume that VASP's r²SCAN+rVV10 gave after the learned potential's quench.", "known_error": "It was 4% from the measured density (root mean square) in 45 oxide glasses and dense films.", "g_per_cm3": 8.31}, "thermal_conductivity": {"method": "Calculated by the harmonic theory of Allen and Feldman, in r²SCAN+rVV10 without spin, by our plane-wave PAW DFT code. That relaxed the cell's atoms again at its volume, to 0.003 eV/Å, and found its force constants by perturbation theory, at 500 eV and Γ. They were interpolated to 4×4×4 wavevectors, with the long-ranged forces of the Born charges. A mode's diffusivity sums its couplings to the others by the heat flux, and we gave that sum's delta function a Gaussian's standard deviation of 1.2 meV, which is four spacings of the lower half of the modes. The modes have Bose–Einstein statistics, and the structure is frozen at every temperature. Anharmonicity, the long free paths of sound waves, any electrons' heat and a film's interfaces are left out.", "known_error": "It usually reads low, and it failed its check on films. For about 55 bulk oxide glasses at room temperature, it gave a median 0.8 of the measured value, and 0.65 to 1.1 for eight in ten. About a quarter of those were measured as diffusivities, which we multiplied by our own heat capacities. For 19 oxide and nitride films the median was 0.8 too, but that range was 0.5 to 1.6, and it predicted the changes between one laboratory's films no better than assuming none. In–Zn and In–Ga–Zn oxides read 0.45 to 0.75, and no oxide of Hf or Zr could be checked. Other temperatures are nearly unchecked, and the cold values can be much lower still, as Si₃N₄'s was at 100 K.", "cautions": ["Some of these results are doubtful; see the notes after them."], "at_300_k_w_per_m_k": 0.785, "along_x_y_and_z_at_300_k_w_per_m_k": [0.815, 0.854, 0.687], "by_temperature_w_per_m_k": {"100 K": 0.373, "150 K": 0.52, "200 K": 0.635, "250 K": 0.722, "300 K": 0.785, "400 K": 0.867, "500 K": 0.914, "600 K": 0.942}, "notes_on_the_results": {"cautions": ["In this cell, some interpolated modes away from Γ are imaginary, and are left out."]}}, "dielectric_response": {"method": "Perturbation theory in r²SCAN+rVV10 by our DFT code, on a shifted 2×2×2 mesh, with the ions' part from the harmonic modes at Γ. One soft mode can dominate that part in a cell.", "known_error": "These weren't themselves checked against measurements. In 356 oxide cells both constants were a median 2% above those of a method in VASP, whose static constant erred by about 25% against measured oxides. That one was 1.6 to 1.8 times too high for five of nine films with much La or Zr, and only 0.4 to 0.6 of the four highest measured constants, those of Nb₂O₅, SrTa₂O₆, LaLuO₃ and a bismuth borate.", "electronic_dielectric_constant": 4.22, "static_dielectric_constant": 20.9, "mean_born_charges_e": {"Hf": 5.03, "O": -2.36, "Si": 3.69, "Ta": 5.95}}, "run_times": ["r²SCAN+rVV10 relaxation, perturbation theory with a field and Allen–Feldman sums in our DFT code (99 atoms): 642 s on 16 vCPUs (AMD EPYC)."]}